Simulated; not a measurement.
{"formula": "Ba3Ti3O8", "space_group": "P-1", "property": "band gap and magnetic moments under pressure", "method": {"name": "r²SCAN+U (U = 1.4 eV on Ti), from cells of slightly less and more volume with the shape and atoms relaxed, at 0 K", "program": "dft", "known_error": "In our tests of r²SCAN on nine mostly stiff crystals without moments, the gap's dE/d ln V was on average 1.0 eV from the measured one and its dE/dP 7 meV per GPa, though a soft crystal's error per GPa can be many times that, and those tests say nothing of a magnet's slopes."}, "notes": ["The remaining notes are on the crystal's structure and ground state.", "r²SCAN+U can choose the wrong magnetic order, or give one to a crystal that really has none.", "A U can give moments to a compound with one d electron that really has none, as it does the metal SrVO₃, and VO₂, whose ions really pair.", "With a U, an order of the d orbitals can distort a crystal far more than it really does."], "caution": "The crystal's structure or ground state is in some doubt; see the notes after the results.", "values": {"gap_slope_with_pressure_meV_per_GPa": 8.5, "gap_slope_with_log_volume_eV": -1.13, "least_direct_gap_slope_with_log_volume_eV": -1.16, "log_moment_slope_with_log_volume": 0.47, "hydrostatic_bulk_modulus_GPa": 133}, "structure": {"cell": {"a": 5.642, "b": 5.744, "c": 6.998, "alpha": 87.88, "beta": 89.24, "gamma": 61.1}, "sites": [["Ba", "1a", 0, 0, 0], ["Ba", "2i", 0.3364, 0.3288, 0.6694], ["Ti", "1b", 0, 0, 0.5], ["Ti", "2i", 0.3194, 0.3631, 0.1847], ["O", "1c", 0, 0.5, 0], ["O", "1e", 0.5, 0.5, 0], ["O", "2i", 0.1682, 0.6586, 0.335], ["O", "2i", 0.1685, 0.161, 0.3252], ["O", "2i", 0.3476, 0.8353, 0.6795]], "relaxed_in": "r²SCAN+U (U = 1.4 eV on Ti)", "starting_structure": "a calculated one from the Materials Project"}, "ground_state": {"method": "r²SCAN+U", "program": "dft", "energy_above_hull_meV_per_atom": 23, "band_gap_eV": 0.36, "magnetic_order": "antiferromagnetic"}, "notes_on_the_results": {"notes": ["With 1% less and more volume (steps of 0.01 in ln V), and the shape and atoms relaxed, in the same magnetic order, the pressure changes by +1.36 and −1.29 GPa, which is a bulk modulus of 133 GPa. Each 1% of volume changes a by 0.27%, b by 0.35% and c by 0.34%, and the angles too.", "The r²SCAN+U gap changes by +12 meV when squeezed and by −11 meV when stretched, so dE/d ln V is −1.13 eV and dE/dP is 8.5 meV per GPa.", "The least direct gap changes by +12 meV when squeezed and by −11 meV when stretched, so its dE/d ln V is −1.16 eV and its dE/dP is 8.8 meV per GPa.", "The integral of the spin density's size, which is 0.13 μB per atom, changes by −0.48% when squeezed and by +0.47% when stretched, so d ln m/d ln V is 0.47.", "The remaining notes are on the crystal's structure and ground state.", "The crystal's relaxation began in space group C2/m with 14 atoms in the primitive cell, and didn't keep that symmetry.", "The lowest calculated mixture of competing phases rests on the fitted energy of Ti, with which that metal's compounds are usually off by 0.1 eV for each of its atoms, and seldom by over 0.3. Alloys and other metal-rich compounds of Ti are left out in r²SCAN+U, and one of them might lower the mixture."]}, "run_times": {"this_property": ["r²SCAN+U relaxation in a fixed cell, 9 runs (28 atoms, 112 k-points, spin-polarised): from 63 s (2 steps) to 4.4 min (6 steps) on 16 vCPUs (AMD EPYC), summing to 29 min.", "r²SCAN+U single point with band energies, 3 runs (28 atoms, 112 k-points, bands at 77 k-points, spin-polarised): 55 to 62 s each on 16 vCPUs (AMD EPYC), summing to 2.9 min.", "Together these used 8.4 vCPU-hours."]}}